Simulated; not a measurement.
{"formula": "Pd3PtAg", "space_group": "C2/m", "property": "magnetocrystalline anisotropy and orbital moments", "method": {"name": "r²SCAN with spin–orbit coupling, in the projected form, by second variation, summed by tetrahedra, without the spins' canting", "program": "dft", "known_error": "On 20 ferromagnetic metals in our tests, given their measured structures and orders, it had the measured easy direction for 16 and the anisotropy constant within a factor of two for 10, but another order can reverse its sign. r²SCAN has no unique form for spins that can tilt. On 60 random magnets with small cells, in the DFT code but with smearing, older PAW data and coarser k-meshes, the spin–orbit part in its multicollinear form, which we trust less, differed from the projected form's by a median of 21%, and had the other sign for 6."}, "notes": ["With so heavy an element, second variation can be a third off a self-consistent result.", "The anisotropy is for 0 K, and includes the dipolar energy. We haven't tested the orbital moments against measurements.", "An element's sites are numbered as they come in the structure.", "The remaining notes are on the crystal's structure and ground state.", "The magnetic orders were compared without spin–orbit coupling, which is strong on Pt, and can change which is lowest."], "caution": "The crystal's structure or ground state is in some doubt; see the notes after the results.", "values": {"anisotropy_constant_MJ_per_m3": 4.77, "anisotropy_energy_meV_per_magnetic_atom": 0.58, "easy_axis": "[−0.37 0 1]", "hard_axis": "[0.41 0 1]", "direction_is_clear_of_the_k_point_error": true, "spin_magnetisation_T": 0.18, "orbital_moments_μB": {"spins along [−0.37 0 1]": {"Pd1": 0.022, "Pd2": 0.03, "Pd3": 0.022, "Pt": 0.122}, "spins along b": {"Pd1": -0.007, "Pd2": 0.023, "Pd3": 0.012, "Pt": 0.187}}}, "structure": {"cell": {"a": 17.07, "b": 2.766, "c": 6.744, "beta": 103.58}, "sites": [["Pd", "4i", 0.0152, 0, 0.2231], ["Pd", "4i", 0.1831, 0, 0.3884], ["Pd", "4i", 0.2166, 0, 0.8149], ["Pt", "4i", 0.4154, 0, 0.4195], ["Ag", "4i", 0.3836, 0, 0.9794]], "relaxed_in": "r²SCAN", "starting_structure": "a calculated one from the Alexandria database"}, "ground_state": {"method": "r²SCAN", "program": "dft", "energy_above_hull_meV_per_atom": 52, "magnetic_order": "ferromagnetic"}, "notes_on_the_results": {"notes": ["Spin–orbit coupling is added to the collinear state by second variation. In r²SCAN the spin moments within atomic spheres are Pd1 0.26, Pd2 0.33, Pd3 0.25, Pt 0.37 μB. The magnetic atoms are taken to be those of Pd1, Pd2, Pd3 and Pt.", "The easiest direction is [−0.37 0 1]. Spins along b cost 0.58 meV per magnetic atom more, and along [0.41 0 1], the hardest, 0.97. The barrier between the first two is K = 4.77 MJ/m³, to within about 0.64 from the k-points and how they are summed.", "In meV per magnetic atom, the energy along b less that along [−0.37 0 1] is made of +0.42 from spin–orbit coupling in second variation with smearing, +0.16 from removing the smearing and +0.00 from the dipolar fields between the atoms (without a sample's shape). Half the change in each element's spin–orbit energy is Pd +0.07, Pt +0.12, Ag −0.01. That splits what two elements cause together equally between them, and would add up to the first part if second order were exact. Here the shares add up to +0.19, which is far from it, so they are at best a rough guide to which element causes the anisotropy.", "Orbital moments are means over a site's atoms, projected on orthogonalised (Löwdin) atomic orbitals, in second variation, and positive where parallel to the atom's spin.", "The anisotropy field 2|K|/M would be 68.2 T and the hardness 13.93, but no field, magnetic hardness or energy product is given as a value where μ₀M is under 0.2 T.", "The dipolar part is summed over the spin density of the run without spin–orbit coupling. It leaves out each atom's field on itself, taking an atom to be all the points that lie nearest to it.", "In its projected form, r²SCAN sees the spin density only along the direction that is being tested, so a tilt of the spins away from that direction has no exchange field. Symmetry lets the spins cant when they lie along some of these directions. The projected form leaves out the energy of that canting, which can exceed the whole anisotropy, and reverse its sign.", "The finest k-mesh has 10,800 points. The directions' energies are summed on it by tetrahedra, which have no smearing but converge more slowly with the k-mesh. The density, the spin and orbital moments and the elements' shares have a Gaussian smearing of 0.1 eV. The PAW data and the cutoff, of 627 eV, are the defaults of the DFT code.", "The remaining notes are on the crystal's structure and ground state.", "DFT often gives a metal weak moments that the real one lacks, so this one's may not be real.", "Spin–orbit coupling takes the ground state's largest spin moment from 0.39 to 0.27 μB."]}, "run_times": {"this_property": ["r²SCAN single point (10 atoms, 400 k-points, spin-polarised): 81 s on 8 vCPUs (Intel Xeon).", "NumPy and SciPy, dipolar sum over the spin density: 8 s on 8 vCPUs (Intel Xeon).", "r²SCAN single point with force-theorem magnetic anisotropy, continued from the converged state, 2 runs (10 atoms, 400 k-points, spin-polarised): 13 min (3,200-point k-mesh for the non-self-consistent bands) and 59 min (10,800-point k-mesh for the non-self-consistent bands) on 8 vCPUs (Intel Xeon).", "Together these used 9.9 vCPU-hours."]}}